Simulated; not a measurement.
{"formula": "LaZnSn", "space_group": "P-6m2", "property": "optical response and colour of a metal", "method": {"name": "r²SCAN", "program": "dft", "known_error": "In our tests on 21 metals, its reflectance near 633 nm missed the measured one by 4 percentage points in the median, but by 19 to 28 in copper, TiN and AuAl₂, and in an earlier test by 38 in VN."}, "notes": ["The spectrum is that of independent particles, without local fields or spin–orbit coupling. The free electrons' damping isn't calculated, but taken as 0.1 eV. The transitions between bands are smeared by 0.1 eV, and their lifetimes, which would smooth peaks and dips, are left out.", "A reflectance is a flat surface's at normal incidence, and the colour is that of its mirror reflection in daylight. They and ε are means over polarisations. The film is free-standing and has that mean ε, and the sunlight is AM1.5G. The sphere is far smaller than the wavelength, and a value for a range is a mean over photon energy. The dip is the lowest clear local minimum from 390 to 750 nm, and its place is only rough.", "r²SCAN misplaces the f levels of La, so the transitions from or to them are unreliable.", "The lowest plasmon is taken as the first energy at which ε₁ rises through zero with an ε₂ under 2, or under 5 if that zero is sharp. The strongest peak of energy loss can lie far higher. Over 8 eV ε₁ often grazes zero, so the plasmon can be many eV wide, and another zero could have counted. Its energy hasn't been tested against measurement."], "caution": "The crystal's structure or ground state is in some doubt; see the notes after the results.", "values": {"unscreened_plasma_energy_of_free_electrons_eV": 2.43, "least_unscreened_plasma_energy_over_polarisations_eV": 1.31, "polarisation_of_plasmon_and_onset": "across c", "lowest_plasmon_eV": 12.66, "interband_onset_eV": null, "reflectance_percent": {"450 nm": 46, "550 nm": 45, "633 nm": 47, "650 nm": 49}, "permittivity_at_633_nm": {"ε1": 2.8, "ε2": 16}, "dip_in_reflectance": {"wavelength_nm": 580, "reflectance_percent": 45}, "interband_ε2": {"0.5 eV": 11, "0.75 eV": 25, "1 eV": 13, "1.25 eV": 27, "1.5 eV": 28, "2 eV": 15, "3 eV": 16, "5 eV": 9.7}, "colour_CIELAB": {"L*": 73, "a*": 1, "b*": -1, "C*": 2}, "sunlight_absorbed_by_an_opaque_piece_percent": 50, "daylight_through_a_10_nm_film_percent": 28, "width_of_hyperbolic_range_eV": 0.1, "absorption_of_a_small_sphere_in_water_um2_per_um3": {"400 to 700 nm": 14, "700 to 1350 nm": 4.2}, "mean_interband_ε2_from_800_to_2500_nm": 22}, "structure": {"cell": {"a": 4.538, "c": 13.306}, "sites": [["La", "1a", 0, 0, 0], ["La", "2g", 0, 0, 0.3312], ["Zn", "1d", "1/3", "2/3", 0.5], ["Zn", "2i", "2/3", "1/3", 0.1324], ["Sn", "1f", "2/3", "1/3", 0.5], ["Sn", "2h", "1/3", "2/3", 0.1757]], "relaxed_in": "r²SCAN", "starting_structure": "a calculated one from the Alexandria database"}, "ground_state": {"method": "r²SCAN", "program": "dft", "energy_above_hull_meV_per_atom": 28, "magnetic_order": "none"}, "notes_on_the_results": {"notes": ["The free electrons' plasma energy is 2.43 eV (2.8 across c and 1.3 along c). The plasmon is given for light polarised across c, where the crystal conducts best. That polarisation's ε₁ first rises through zero at 0.49 eV, but with an ε₂ of 9.9 that is too damped to count as a plasmon. The lowest zero that is sharp, or has little loss, is the plasmon at 12.66 eV.", "Up to 8 eV, the mean ε₂ of the transitions between bands has local peaks of 28 at 0.8 eV and 32 at 1.4 eV. For light polarised across c, the ε₂ of the transitions between bands is already over 1 at 0.3 eV, the lowest energy that is looked at, so no onset is given. A clear window, in which it stays under 1 just above the plasmon, is looked for only where the plasmon lies under 5 eV.", "At 633 nm, depending on the polarisation, it reflects 49% across c and 42% along c, a contrast of 7 points.", "The absorption of a small sphere of it in water has no strong, clear peak between 0.5 and 5 eV, but rises to 54 μm² per μm³ by 5 eV. The sphere's plasmon needs ε₁ near −3.5 and a small ε₂.", "From 0.33 eV to 0.43 eV the crystal is hyperbolic: ε₁ is negative for one polarisation and positive for another, and in both larger in size than ε₂. The loss matters least at 0.40 eV, where ε is −19 + 13i across c and 31 + 22i along c. Its lower end is set by the positive ε₁, and just beyond it ε is 23 + 24i along c. Its upper end is set by the negative ε₁, and just beyond it ε is −9.6 + 11i across c.", "The remaining notes are on the crystal's structure and ground state.", "The crystal lies 28 meV per atom above another structure of this formula, one from the Materials Project in space group P6_3/mmc."]}, "run_times": {"this_property": ["r²SCAN single point with independent-particle optics (9 atoms, 400 k-points, 159 bands, k·p interpolation between the k-points): 2.4 min on 4 vCPUs (AMD EPYC)."]}}